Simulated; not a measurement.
{"material": "amorphous Ta₀.₉Al₀.₁O₁.₇₅N₀.₄₄ on Si", "family": "amorphous insulators on silicon, germanium and other cubic channels", "design": {"channel": "Si", "host": "Ta", "guest": "Al", "share": 0.1, "nitrogen": 0.2}, "what": "one periodic stack of amorphous Ta₀.₉Al₀.₁O₁.₇₅N₀.₄₄ and Si(001), with two interfaces", "formula": "Al4Ta33N19O76Si88", "method": "A stack is periodic, with two abrupt interfaces on Si(001), and has no native oxide, interlayer, hydrogen or fixed charge. The insulator has just enough extra anions to take the electrons of the faces' cut bonds. The insulator was melted and quenched between the faces by the learned potential PET-MAD, with every mass set to 25 u, under restraints that keep the channel whole, its back bonds free of anions, the anions apart and the film unpolarised. Then r²SCAN relaxed it for up to about eight steps at one k-point, with the channel's inner planes held, and lined up the two sides by the potentials at their atoms. The insulator's edges are medians over 6 cells of the glass alone, which PET-MAD quenched and r²SCAN relaxed. They are from PBE0 with 1/ε∞ of exact exchange, in one snapshot of PET-MAD's zero-point and 300 K vibrations. The channel's edges are HSE06's at r²SCAN's lattice, with the valence edge raised as spin–orbit coupling raises r²SCAN's. The code is our DFT code, but for the channel's lattice and spin–orbit shift and the glass's ε∞, which are VASP's.", "check_against_measurements": {"summary": "This method failed its check, against internal photoemission from one group on 12 channels and photoemission from seven groups on silicon. Between channels, a change in the insulator's conduction edge over the channel's valence edge was 0.68 eV off (root mean square), where 0.5 was allowed and predicting no change gives 0.70. A change of insulator was 0.69 eV off for electrons, against 0.64, and 0.87 for holes, against 0.92. Without silica, both were about twice as far off as predicting no change. Against internal photoemission, the conduction edges of insulators other than silica lay 0.5 eV too low on silicon, on average, and 0.5 eV too high on germanium. Barriers for holes were 0.7 eV too high on average, and Al₂O₃'s and HfO₂'s on silicon 0.9 to 2.3 eV too high. Nine of the alloy channels weren't compared, SiGe among them. The channel's gap, which the barrier for electrons subtracts, is unchecked, as are the density, the permittivity and the bonds.", "properties": {}}, "caveats": ["The potential feels no long-range field, and it sets where the ions near the interface end up, and so the interface's dipole. Melting eight pairs again in r²SCAN moved their mean barriers by up to 0.7 eV, and the standard errors leave that out.", "A stack has a gap if r²SCAN gives it over 0.3 eV at its one k-point. The others are averaged in, and the mean is unsound if they are the majority.", "By our own rule, a cell is partly crystallised if its cations' strongest Bragg peak is over half a perfect crystal's. Glassy ones have 0.15 to 0.4 of it, and some lie between.", "The hybrid's gaps of these glasses can miss those of real films by about 2 eV either way. Silica's is 9.9 eV against a measured 8.9 (Afanas'ev and Stesmans, 2000)."], "against_photoemission": "This very pair wasn't compared. In the check's Ta₂O₅ on Si, the barrier for holes is 0.53 eV above one group's measured value. Nitrogen moves the valence edge, and this design may miss by another amount.", "this_stack": {"electron_barrier_ev": 0.32, "hole_barrier_ev": 2.908, "r2scan_gap_at_one_k_point_ev": 0.77}, "mean_of_all_stacks": {"electron_barrier_ev": 0.437, "hole_barrier_ev": 2.794, "percent_with_a_gap": 80.0}, "partly_crystallised": false, "strongest_bragg_peak_of_the_cations": 0.349, "mean_atom_of_the_channel_faces": {"bonds_to_insulator_anions": 2.0, "bonds_to_insulator_cations": 0.0, "bonds_along_the_face": 0.0, "share_with_under_four_bonds": 0.0}, "largest_force_left_ev_angstrom": 0.152, "quench_ps": 13.8, "structure_from_learned_potential": {"lattice_angstrom": [[10.88, 0.0, 0.0], [0.0, 10.88, 0.0], [0.0, 0.0, 32.384]], "sites_fractional": [["Si", 0.9753, 0.9734, 0.421], ["Si", 0.2724, 0.2594, 0.4186], ["Si", 0.02, 0.5181, 0.4206], ["Si", 0.2141, 0.7325, 0.4164], ["Si", 0.5199, 0.0218, 0.423], ["Si", 0.7156, 0.2311, 0.433], ["Si", 0.4604, 0.4781, 0.4247], ["Si", 0.7708, 0.7783, 0.4152], ["Si", 0.1239, 0.3706, 0.3792], ["Si", 0.3861, 0.1272, 0.3766], ["Si", 0.1089, 0.8714, 0.3741], ["Si", 0.3701, 0.6251, 0.3798], ["Si", 0.6146, 0.3707, 0.3845], ["Si", 0.8719, 0.1363, 0.3856], ["Si", 0.6202, 0.8806, 0.3772], ["Si", 0.8802, 0.6274, 0.3775], ["Si", 0.9964, 0.2485, 0.338], ["Si", 0.2496, 0.9997, 0.3372], ["Si", 0.9956, 0.7453, 0.3324], ["Si", 0.2488, 0.498, 0.3368], ["Si", 0.504, 0.2542, 0.3353], ["Si", 0.752, 0.0085, 0.3384], ["Si", 0.4978, 0.7487, 0.337], ["Si", 0.7459, 0.4967, 0.3398], ["Si", 0.125, 0.125, 0.294], ["Si", 0.375, 0.375, 0.294], ["Si", 0.125, 0.625, 0.294], ["Si", 0.375, 0.875, 0.294], ["Si", 0.625, 0.125, 0.294], ["Si", 0.875, 0.375, 0.294], ["Si", 0.625, 0.625, 0.294], ["Si", 0.875, 0.875, 0.294], ["Si", 0.0, 0.0, 0.252], ["Si", 0.25, 0.25, 0.252], ["Si", 0.0, 0.5, 0.252], ["Si", 0.25, 0.75, 0.252], ["Si", 0.5, 0.0, 0.252], ["Si", 0.75, 0.25, 0.252], ["Si", 0.5, 0.5, 0.252], ["Si", 0.75, 0.75, 0.252], ["Si", 0.125, 0.375, 0.21], ["Si", 0.375, 0.125, 0.21], ["Si", 0.125, 0.875, 0.21], ["Si", 0.375, 0.625, 0.21], ["Si", 0.625, 0.375, 0.21], ["Si", 0.875, 0.125, 0.21], ["Si", 0.625, 0.875, 0.21], ["Si", 0.875, 0.625, 0.21], ["Si", 0.0, 0.25, 0.168], ["Si", 0.25, 0.0, 0.168], ["Si", 0.0, 0.75, 0.168], ["Si", 0.25, 0.5, 0.168], ["Si", 0.5, 0.25, 0.168], ["Si", 0.75, 0.0, 0.168], ["Si", 0.5, 0.75, 0.168], ["Si", 0.75, 0.5, 0.168], ["Si", 0.125, 0.125, 0.126], ["Si", 0.375, 0.375, 0.126], ["Si", 0.125, 0.625, 0.126], ["Si", 0.375, 0.875, 0.126], ["Si", 0.625, 0.125, 0.126], ["Si", 0.875, 0.375, 0.126], ["Si", 0.625, 0.625, 0.126], ["Si", 0.875, 0.875, 0.126], ["Si", 0.999, 0.9983, 0.0864], ["Si", 0.2521, 0.2522, 0.0853], ["Si", 0.0013, 0.5003, 0.0823], ["Si", 0.251, 0.7491, 0.0821], ["Si", 0.5007, 0.0001, 0.0818], ["Si", 0.7498, 0.2498, 0.0816], ["Si", 0.5023, 0.497, 0.0827], ["Si", 0.7499, 0.7519, 0.0831], ["Si", 0.1337, 0.3749, 0.0418], ["Si", 0.3764, 0.1348, 0.042], ["Si", 0.1199, 0.8796, 0.0433], ["Si", 0.3784, 0.622, 0.0398], ["Si", 0.6258, 0.374, 0.0373], ["Si", 0.8802, 0.1178, 0.043], ["Si", 0.6267, 0.8748, 0.0385], ["Si", 0.8789, 0.6303, 0.0405], ["Si", 0.0242, 0.2281, 0.004], ["Si", 0.2238, 0.0303, 0.0054], ["Si", 0.988, 0.7727, 0.9973], ["Si", 0.2778, 0.4749, 0.9972], ["Si", 0.4813, 0.265, 0.9936], ["Si", 0.7807, 0.9762, 0.9982], ["Si", 0.5193, 0.7279, 0.9967], ["Si", 0.7329, 0.5285, 0.9991], ["N", 0.8206, 0.1975, 0.7503], ["O", 0.8003, 0.4869, 0.9574], ["Ta", 0.0997, 0.8859, 0.855], ["O", 0.4148, 0.9084, 0.7625], ["Ta", 0.247, 0.985, 0.4754], ["Ta", 0.3634, 0.4012, 0.8628], ["O", 0.828, 0.2493, 0.6728], ["O", 0.4979, 0.4053, 0.8973], ["N", 0.7509, 0.266, 0.907], ["O", 0.3025, 0.7698, 0.5841], ["Ta", 0.8956, 0.6694, 0.6549], ["Ta", 0.7825, 0.8917, 0.8326], ["N", 0.4641, 0.2583, 0.5183], ["Ta", 0.886, 0.374, 0.9211], ["Ta", 0.1346, 0.1351, 0.9143], ["O", 0.0193, 0.2644, 0.9007], ["Ta", 0.6768, 0.2302, 0.7144], ["O", 0.881, 0.8711, 0.9837], ["O", 0.2678, 0.5356, 0.875], ["Ta", 0.6294, 0.7784, 0.6656], ["N", 0.0261, 0.2105, 0.7961], ["O", 0.1946, 0.5529, 0.5935], ["Ta", 0.3164, 0.327, 0.5042], ["N", 0.0536, 0.992, 0.8982], ["O", 0.3758, 0.3692, 0.9811], ["O", 0.4559, 0.6875, 0.6749], ["O", 0.6728, 0.0829, 0.5332], ["N", 0.7263, 0.3079, 0.4804], ["O", 0.9485, 0.4906, 0.8135], ["Ta", 0.9395, 0.1259, 0.564], ["Ta", 0.8669, 0.4322, 0.5097], ["O", 0.6029, 0.3696, 0.7456], ["O", 0.717, 0.6272, 0.6591], ["O", 0.9678, 0.7036, 0.6049], ["O", 0.3608, 0.3526, 0.7225], ["O", 0.2206, 0.5398, 0.9556], ["O", 0.3408, 0.3028, 0.6209], ["O", 0.255, 0.8002, 0.7195], ["Al", 0.9078, 0.592, 0.856], ["O", 0.755, 0.332, 0.8147], ["O", 0.137, 0.2622, 0.6877], ["O", 0.7523, 0.0005, 0.8745], ["Ta", 0.6039, 0.9563, 0.7639], ["N", 0.2019, 0.2518, 0.5446], ["Ta", 0.1977, 0.2013, 0.8111], ["O", 0.3785, 0.1125, 0.6857], ["O", 0.3196, 0.49, 0.526], ["O", 0.4276, 0.5942, 0.7572], ["O", 0.3102, 0.3528, 0.802], ["O", 0.6891, 0.6905, 0.4449], ["N", 0.6491, 0.0863, 0.4472], ["O", 0.5178, 0.9717, 0.906], ["O", 0.9504, 0.3946, 0.7291], ["O", 0.8272, 0.0848, 0.6042], ["O", 0.4593, 0.7724, 0.9529], ["Ta", 0.9252, 0.0587, 0.7601], ["Ta", 0.6357, 0.1077, 0.9114], ["Ta", 0.6127, 0.6558, 0.4975], ["O", 0.0069, 0.5219, 0.9011], ["O", 0.2442, 0.7999, 0.8963], ["O", 0.7356, 0.5569, 0.5177], ["Ta", 0.8029, 0.0268, 0.6595], ["O", 0.2466, 0.262, 0.869], ["Al", 0.1105, 0.8498, 0.6974], ["N", 0.85, 0.8947, 0.4431], ["O", 0.0867, 0.0448, 0.582], ["N", 0.3189, 0.049, 0.6072], ["O", 0.9402, 0.3093, 0.9733], ["O", 0.8128, 0.7279, 0.8448], ["O", 0.4197, 0.9887, 0.4596], ["Ta", 0.3482, 0.5995, 0.5713], ["O", 0.0419, 0.7159, 0.8656], ["O", 0.5404, 0.17, 0.606], ["Ta", 0.9815, 0.3374, 0.6727], ["O", 0.6625, 0.8377, 0.5049], ["O", 0.9626, 0.9375, 0.8187], ["N", 0.9536, 0.4584, 0.4625], ["O", 0.5275, 0.8904, 0.6333], ["O", 0.895, 0.0165, 0.5211], ["Al", 0.2786, 0.2201, 0.7097], ["O", 0.234, 0.9502, 0.5295], ["Ta", 0.5163, 0.3491, 0.617], ["N", 0.5926, 0.8164, 0.7228], ["Ta", 0.2434, 0.9421, 0.7751], ["O", 0.2015, 0.8077, 0.8056], ["N", 0.2098, 0.0318, 0.8272], ["O", 0.6427, 0.3585, 0.5745], ["O", 0.5327, 0.1935, 0.9529], ["N", 0.1281, 0.1321, 0.9763], ["O", 0.9923, 0.7408, 0.6959], ["Ta", 0.6595, 0.3539, 0.8639], ["O", 0.1236, 0.6235, 0.4331], ["O", 0.2473, 0.1788, 0.4629], ["O", 0.8922, 0.2696, 0.5386], ["O", 0.1468, 0.8878, 0.6463], ["O", 0.0365, 0.2522, 0.6149], ["N", 0.9672, 0.4983, 0.6476], ["Ta", 0.2158, 0.9175, 0.5938], ["N", 0.6455, 0.0772, 0.6792], ["Ta", 0.2058, 0.2088, 0.5987], ["Ta", 0.9079, 0.3455, 0.7846], ["O", 0.7887, 0.4837, 0.8765], ["O", 0.0805, 0.0044, 0.4563], ["O", 0.5076, 0.432, 0.8233], ["O", 0.5155, 0.5443, 0.4664], ["O", 0.0572, 0.7214, 0.9554], ["O", 0.4574, 0.5156, 0.6063], ["O", 0.4872, 0.6712, 0.5377], ["O", 0.6052, 0.8892, 0.8173], ["O", 0.5736, 0.1954, 0.8622], ["Ta", 0.3682, 0.9025, 0.9247], ["N", 0.7886, 0.8528, 0.6533], ["O", 0.2944, 0.0591, 0.9118], ["O", 0.9256, 0.0306, 0.7007], ["O", 0.9662, 0.4984, 0.5511], ["N", 0.3506, 0.3768, 0.4427], ["O", 0.6257, 0.6268, 0.9858], ["Ta", 0.1407, 0.6314, 0.9126], ["O", 0.0952, 0.9585, 0.7413], ["O", 0.2506, 0.8191, 0.4559], ["N", 0.7822, 0.9559, 0.7715], ["O", 0.5821, 0.126, 0.7548], ["O", 0.3058, 0.9334, 0.9779], ["O", 0.7287, 0.0406, 0.9571], ["Al", 0.0352, 0.551, 0.5955], ["Ta", 0.7444, 0.9776, 0.4895], ["Ta", 0.4742, 0.055, 0.6417], ["O", 0.5893, 0.3356, 0.6671], ["Ta", 0.6329, 0.249, 0.5278], ["O", 0.2616, 0.1418, 0.7585], ["Ta", 0.4506, 0.4223, 0.765], ["Ta", 0.4199, 0.7415, 0.7264]]}, "structure_after_r2scan": {"lattice_angstrom": [[10.88, 0.0, 0.0], [0.0, 10.88, 0.0], [0.0, 0.0, 32.384]], "sites_fractional": [["Si", 0.9762, 0.9728, 0.4172], ["Si", 0.2718, 0.2608, 0.4177], ["Si", 0.0206, 0.5207, 0.4208], ["Si", 0.2128, 0.7332, 0.4156], ["Si", 0.5194, 0.0239, 0.4233], ["Si", 0.7178, 0.232, 0.4329], ["Si", 0.4615, 0.4789, 0.4236], ["Si", 0.7681, 0.7728, 0.4127], ["Si", 0.1222, 0.371, 0.3798], ["Si", 0.3864, 0.1282, 0.3765], ["Si", 0.1097, 0.8693, 0.3724], ["Si", 0.3698, 0.6269, 0.3799], ["Si", 0.6148, 0.3698, 0.3845], ["Si", 0.8717, 0.1375, 0.3851], ["Si", 0.6166, 0.8796, 0.3776], ["Si", 0.8802, 0.6244, 0.3769], ["Si", 0.9965, 0.2494, 0.3375], ["Si", 0.2505, 0.9994, 0.3368], ["Si", 0.9944, 0.7431, 0.3316], ["Si", 0.2485, 0.4978, 0.3369], ["Si", 0.5041, 0.2545, 0.3349], ["Si", 0.7502, 0.0073, 0.3384], ["Si", 0.4968, 0.7486, 0.3365], ["Si", 0.7456, 0.4951, 0.339], ["Si", 0.125, 0.125, 0.294], ["Si", 0.375, 0.375, 0.294], ["Si", 0.125, 0.625, 0.294], ["Si", 0.375, 0.875, 0.294], ["Si", 0.625, 0.125, 0.294], ["Si", 0.875, 0.375, 0.294], ["Si", 0.625, 0.625, 0.294], ["Si", 0.875, 0.875, 0.294], ["Si", 0.0, 0.0, 0.252], ["Si", 0.25, 0.25, 0.252], ["Si", 0.0, 0.5, 0.252], ["Si", 0.25, 0.75, 0.252], ["Si", 0.5, 0.0, 0.252], ["Si", 0.75, 0.25, 0.252], ["Si", 0.5, 0.5, 0.252], ["Si", 0.75, 0.75, 0.252], ["Si", 0.125, 0.375, 0.21], ["Si", 0.375, 0.125, 0.21], ["Si", 0.125, 0.875, 0.21], ["Si", 0.375, 0.625, 0.21], ["Si", 0.625, 0.375, 0.21], ["Si", 0.875, 0.125, 0.21], ["Si", 0.625, 0.875, 0.21], ["Si", 0.875, 0.625, 0.21], ["Si", 0.0, 0.25, 0.168], ["Si", 0.25, 0.0, 0.168], ["Si", 0.0, 0.75, 0.168], ["Si", 0.25, 0.5, 0.168], ["Si", 0.5, 0.25, 0.168], ["Si", 0.75, 0.0, 0.168], ["Si", 0.5, 0.75, 0.168], ["Si", 0.75, 0.5, 0.168], ["Si", 0.125, 0.125, 0.126], ["Si", 0.375, 0.375, 0.126], ["Si", 0.125, 0.625, 0.126], ["Si", 0.375, 0.875, 0.126], ["Si", 0.625, 0.125, 0.126], ["Si", 0.875, 0.375, 0.126], ["Si", 0.625, 0.625, 0.126], ["Si", 0.875, 0.875, 0.126], ["Si", 0.9995, 0.9976, 0.0865], ["Si", 0.2531, 0.2516, 0.0854], ["Si", 0.002, 0.4995, 0.0827], ["Si", 0.2515, 0.7483, 0.0825], ["Si", 0.5015, 0.9993, 0.0821], ["Si", 0.7502, 0.249, 0.0821], ["Si", 0.5025, 0.4964, 0.0829], ["Si", 0.7507, 0.751, 0.0833], ["Si", 0.1332, 0.374, 0.042], ["Si", 0.3778, 0.1334, 0.0422], ["Si", 0.1205, 0.8773, 0.0435], ["Si", 0.3781, 0.6217, 0.0399], ["Si", 0.6262, 0.3726, 0.0378], ["Si", 0.8794, 0.117, 0.0432], ["Si", 0.6264, 0.8737, 0.0387], ["Si", 0.8794, 0.6283, 0.0407], ["Si", 0.0248, 0.2258, 0.0048], ["Si", 0.2256, 0.0278, 0.0064], ["Si", 0.9869, 0.7724, 0.9984], ["Si", 0.2782, 0.4735, 0.9981], ["Si", 0.4815, 0.2651, 0.9946], ["Si", 0.7809, 0.9746, 0.9993], ["Si", 0.5215, 0.7252, 0.9975], ["Si", 0.733, 0.5263, 0.0001], ["N", 0.8206, 0.1999, 0.7504], ["O", 0.7996, 0.4806, 0.9584], ["Ta", 0.1003, 0.8855, 0.8562], ["O", 0.4164, 0.9047, 0.7638], ["Ta", 0.2447, 0.9875, 0.4735], ["Ta", 0.3626, 0.4033, 0.8613], ["O", 0.8347, 0.2544, 0.6738], ["O", 0.5001, 0.4066, 0.8952], ["N", 0.7529, 0.2641, 0.9066], ["O", 0.2955, 0.7754, 0.5823], ["Ta", 0.8992, 0.6738, 0.6546], ["Ta", 0.783, 0.8894, 0.8338], ["N", 0.4682, 0.2436, 0.5156], ["Ta", 0.8885, 0.3724, 0.9217], ["Ta", 0.133, 0.1297, 0.9159], ["O", 0.0215, 0.2614, 0.9009], ["Ta", 0.6769, 0.2334, 0.7142], ["O", 0.8804, 0.8699, 0.9839], ["O", 0.2667, 0.5358, 0.8752], ["Ta", 0.63, 0.7851, 0.6639], ["N", 0.0264, 0.2111, 0.7956], ["O", 0.197, 0.5544, 0.5916], ["Ta", 0.3246, 0.3271, 0.5024], ["N", 0.0518, 0.9854, 0.9005], ["O", 0.3757, 0.3682, 0.9815], ["O", 0.4578, 0.6967, 0.6725], ["O", 0.7245, 0.0894, 0.5331], ["N", 0.7296, 0.3089, 0.4807], ["O", 0.9531, 0.4897, 0.8157], ["Ta", 0.9191, 0.1006, 0.5543], ["Ta", 0.8707, 0.4268, 0.51], ["O", 0.6011, 0.374, 0.7436], ["O", 0.7208, 0.6356, 0.6592], ["O", 0.9683, 0.7021, 0.6038], ["O", 0.3612, 0.3492, 0.7225], ["O", 0.2204, 0.5377, 0.9561], ["O", 0.349, 0.297, 0.6192], ["O", 0.2563, 0.8104, 0.7173], ["Al", 0.9094, 0.5912, 0.8581], ["O", 0.7536, 0.3368, 0.8138], ["O", 0.1292, 0.2608, 0.6982], ["O", 0.7515, 0.9988, 0.8755], ["Ta", 0.606, 0.9563, 0.7638], ["N", 0.206, 0.2659, 0.5425], ["Ta", 0.1974, 0.2011, 0.8117], ["O", 0.3736, 0.1113, 0.6843], ["O", 0.3329, 0.4893, 0.5257], ["O", 0.425, 0.5978, 0.7543], ["O", 0.3101, 0.3537, 0.8013], ["O", 0.6952, 0.6845, 0.4449], ["N", 0.6485, 0.0888, 0.4493], ["O", 0.5181, 0.9733, 0.9072], ["O", 0.9437, 0.4058, 0.7312], ["O", 0.8366, 0.0932, 0.6052], ["O", 0.4607, 0.7706, 0.9536], ["Ta", 0.9255, 0.0632, 0.7594], ["Ta", 0.6378, 0.1083, 0.9124], ["Ta", 0.6162, 0.6508, 0.4967], ["O", 0.0054, 0.5216, 0.9024], ["O", 0.2442, 0.7964, 0.8977], ["O", 0.74, 0.5551, 0.518], ["Ta", 0.8049, 0.0377, 0.6589], ["O", 0.2493, 0.2616, 0.8683], ["Al", 0.1102, 0.8605, 0.6958], ["N", 0.8506, 0.8907, 0.439], ["O", 0.0775, 0.0621, 0.5793], ["N", 0.3163, 0.0505, 0.6034], ["O", 0.9421, 0.3057, 0.9732], ["O", 0.8134, 0.7259, 0.8468], ["O", 0.4186, 0.992, 0.4597], ["Ta", 0.3515, 0.603, 0.57], ["O", 0.0432, 0.7136, 0.8667], ["O", 0.5454, 0.1704, 0.6018], ["Ta", 0.9877, 0.3421, 0.6751], ["O", 0.6583, 0.8372, 0.5022], ["O", 0.961, 0.9318, 0.8216], ["N", 0.9546, 0.4618, 0.4636], ["O", 0.5249, 0.9006, 0.6324], ["O", 0.9073, 0.9737, 0.5154], ["Al", 0.2783, 0.2154, 0.7119], ["O", 0.2226, 0.9554, 0.5277], ["Ta", 0.5204, 0.3505, 0.6141], ["N", 0.5936, 0.8223, 0.7213], ["Ta", 0.2439, 0.94, 0.7753], ["O", 0.2014, 0.8068, 0.8059], ["N", 0.2035, 0.0304, 0.8276], ["O", 0.6462, 0.3594, 0.5704], ["O", 0.5342, 0.1956, 0.9534], ["N", 0.1283, 0.1282, 0.9773], ["O", 0.9931, 0.7508, 0.6951], ["Ta", 0.659, 0.3534, 0.8638], ["O", 0.1234, 0.6253, 0.434], ["O", 0.2468, 0.1823, 0.4625], ["O", 0.9199, 0.2535, 0.5318], ["O", 0.1406, 0.9003, 0.6443], ["O", 0.063, 0.2841, 0.6217], ["N", 0.9734, 0.5077, 0.6508], ["Ta", 0.2075, 0.9227, 0.5906], ["N", 0.6455, 0.0895, 0.6771], ["Ta", 0.2054, 0.2153, 0.5955], ["Ta", 0.909, 0.35, 0.7855], ["O", 0.7887, 0.4812, 0.8772], ["O", 0.0813, 0.0082, 0.4522], ["O", 0.5076, 0.4326, 0.8214], ["O", 0.5184, 0.5394, 0.4664], ["O", 0.0572, 0.7203, 0.9565], ["O", 0.4588, 0.517, 0.6053], ["O", 0.491, 0.6741, 0.5376], ["O", 0.608, 0.8856, 0.8165], ["O", 0.5765, 0.1948, 0.8624], ["Ta", 0.3704, 0.9002, 0.9255], ["N", 0.7855, 0.8639, 0.6522], ["O", 0.2923, 0.056, 0.9116], ["O", 0.9284, 0.0336, 0.7003], ["O", 0.9623, 0.4873, 0.5544], ["N", 0.3513, 0.3781, 0.4414], ["O", 0.6273, 0.6248, 0.9855], ["Ta", 0.1417, 0.6325, 0.9137], ["O", 0.0961, 0.9603, 0.7418], ["O", 0.2501, 0.8215, 0.4548], ["N", 0.784, 0.961, 0.7727], ["O", 0.5847, 0.1269, 0.7544], ["O", 0.3078, 0.933, 0.9782], ["O", 0.7288, 0.0403, 0.9581], ["Al", 0.0374, 0.5483, 0.5966], ["Ta", 0.7503, 0.966, 0.4847], ["Ta", 0.4676, 0.0622, 0.6383], ["O", 0.5922, 0.3368, 0.6643], ["Ta", 0.6359, 0.2433, 0.5264], ["O", 0.2695, 0.1372, 0.7609], ["Ta", 0.449, 0.4262, 0.7637], ["Ta", 0.4197, 0.7472, 0.7244]]}, "definitions": "The barrier for holes is the channel's valence edge less the insulator's, and that for electrons is the insulator's conduction edge less the channel's. By our own rule, the glass's valence edge passes over one filled level for every 20 anions, which in oxides usually puts it 0.2 to 0.7 eV under the highest, and with nitrogen can put it further. Its conduction edge passes over up to as many empty levels that are spread over fewer than ten atoms.", "run_times": ["r²SCAN and HSE06 on the channel's crystal in our DFT code (8 atoms): 26 s on 16 vCPUs (Intel Xeon).", "melt, quench and vibrations of the glass with PET-MAD, 6 runs (102 atoms): 2,300 to 2,448 s each on 4 vCPUs (AMD EPYC).", "r²SCAN relaxation of the glass in our DFT code, 6 runs (102 atoms): 252 to 1,337 s each on 16 vCPUs (AMD EPYC, Intel Xeon).", "levels of the glass in our DFT code, once with HSE06 and twice with dielectric-dependent PBE0, 6 runs (102 atoms): 304 to 1,390 s each on 16 vCPUs (AMD EPYC, Intel Xeon).", "melt and quench of the insulator on the channel with PET-MAD, 10 runs (220 atoms): 478 to 1,344 s each on 16 vCPUs (AMD EPYC, Intel Xeon).", "r²SCAN relaxation of the stack in our DFT code, 10 runs (220 atoms): 142 to 582 s each on 16 vCPUs (AMD EPYC, Intel Xeon)."]}